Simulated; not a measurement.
{"formula": "Co2TaGa", "space_group": "Fm-3m", "property": "magnetic ground state among collinear orders", "method": {"name": "r²SCAN", "program": "dft", "known_error": "On metals of V to Ni other than oxides and halides in our tests, it told rightly whether a magnet has a net moment or is an antiferromagnet in 82 of 96, made strong magnets' net moments 14% too large on average, and gave moments to 13 of 22 that have no magnetic order."}, "notes": ["The moments are spins alone, and a site's is that within a sphere whose radius is about 0.4 of its atom's shortest bond.", "The values with spin–orbit coupling rest on a further run, with no atom moved and the spins started along c. All the others leave it out.", "The polarisation is averaged over about 0.1 eV.", "r²SCAN can give a metal moments that are too large, or that the real one lacks, and can choose the wrong order."], "caution": "Some of these results are doubtful; see the notes after them.", "structure": {"cell": {"a": 5.912}, "sites": [["Co", "8c", 0.25, 0.25, 0.25], ["Ta", "4a", 0, 0, 0], ["Ga", "4b", 0.5, 0.5, 0.5]], "relaxed_in": "r²SCAN", "starting_structure": "a measured one from the Crystallography Open Database"}, "values": {"magnetic_order": "ferromagnetic", "kind_of_order_is_decided_in_this_method": true, "net_moment_μB_per_formula_unit": 2.0, "magnetisation_T": 0.45, "site_moments_μB": {"Co": 1.16, "Ta": -0.09}, "spin_polarisation_at_fermi_level_percent": 100, "whole_band_gap_of_the_insulating_spin_eV": 1.25, "with_spin_orbit": {"sizes_of_spin_moments_μB": {"Co": 1.16}, "net_spin_moment_μB_per_formula_unit": 2.0}, "without_it_on_the_same_k_points": {"sizes_of_spin_moments_μB": {"Co": 1.16}, "net_spin_moment_μB_per_formula_unit": 2.0}, "list_of_orders": [{"order": "parallel spins", "energy_meV_per_magnetic_atom": 0}, {"order": "spins opposed in 1/6 of the Co–Co pairs at 2.96 Å", "energy_meV_per_magnetic_atom": 66}, {"order": "spins opposed in 1/3 of the Co–Co pairs at 2.96 Å", "energy_meV_per_magnetic_atom": 132}, {"order": "spins opposed in half of the Co–Co pairs at 2.96 Å", "energy_meV_per_magnetic_atom": 133}, {"order": "spins opposed in all of the Co–Co pairs at 2.96 Å (0.7 μB on Co)", "energy_meV_per_magnetic_atom": 327}]}, "ground_state": {"method": "r²SCAN", "program": "dft", "energy_above_hull_meV_per_atom": 0}, "notes_on_the_results": {"notes": ["By their coarse meshes of k-points, the list's energies can be several meV off.", "This is the lowest state found from eight collinear starts. The list's distances and energies, per Co, are from rougher runs with fewer k-points, on the structure relaxed from parallel spins. With the two compared states relaxed and with the full k-points, the best other state of short period lies 130 meV per Co higher. An order that turns over less often, as with two layers up and two down, lies closer to parallel spins, at +66 meV per Co in the rougher runs, but isn't counted as the best other state. The list leaves out further states, from +169 up.", "It is a half-metal, with its gap in the minority spin."]}}